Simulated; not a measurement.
{"formula": "BiInS2", "space_group": "C2/m", "property": "Raman spectrum", "method": {"name": "harmonic modes at Γ, from force constants by displacements in r²SCAN+rVV10", "program": "The DFT code, with our own scripts for the modes and their symmetries", "known_error": "In our tests on 8 metals, half of 23 measured Raman lines were met within 2.1%, but three were 13 to 15% off."}, "notes": ["Only a few kinds of bond are examined in naming a mode's motion, so it may also stretch others.", "The lines' areas aren't calculated.", "The k-points can move a metal's low modes far: in our tests a denser mesh raised one by half in one metal, and made a large imaginary one real in another.", "Wavevectors q are in the reciprocal axes of the conventional cell.", "The vibrations are calculated without spin–orbit coupling, which can shift them with such heavy atoms."], "caution": "Some of these results are doubtful; see the notes after them.", "values": {"lines_allowed_by_symmetry": 9, "strongest_line_cm-1": null, "strongest_line_percent_of_area": null, "strongest_line_efficiency_1e-9_per_cm_per_sr": null, "total_efficiency_1e-9_per_cm_per_sr": null, "lines": [{"frequency_cm-1": 79, "symmetry": "Ag", "kinetic_energy_and_motion": "Bi 98%"}, {"frequency_cm-1": 104, "symmetry": "Bg", "kinetic_energy_and_motion": "Bi 98%"}, {"frequency_cm-1": 124, "symmetry": "Ag", "kinetic_energy_and_motion": "Bi 98%"}, {"frequency_cm-1": 159, "symmetry": "Bg", "kinetic_energy_and_motion": "S 100%; stretches In–S"}, {"frequency_cm-1": 181, "symmetry": "Ag", "kinetic_energy_and_motion": "S 99%; stretches In–S"}, {"frequency_cm-1": 188, "symmetry": "Bg", "kinetic_energy_and_motion": "S 99%; stretches In–S"}, {"frequency_cm-1": 218, "symmetry": "Ag", "kinetic_energy_and_motion": "S 98%; stretches In–S and Bi–S"}, {"frequency_cm-1": 280, "symmetry": "Ag", "kinetic_energy_and_motion": "S 100%; stretches In–S"}, {"frequency_cm-1": 326, "symmetry": "Ag", "kinetic_energy_and_motion": "S 100%; stretches Bi–S and In–S"}], "optical_modes_by_where_symmetry_allows_them": {"Raman": "6Ag + 3Bg", "infrared": "4Au + 8Bu"}}, "structure": {"cell": {"a": 16.721, "b": 3.987, "c": 6.389, "beta": 91.21}, "sites": [["Bi", "4i", 0.2466, 0, 0.6823], ["In", "2a", 0, 0, 0], ["In", "2d", 0, 0.5, 0.5], ["S", "4i", 0.0852, 0, 0.6631], ["S", "4i", 0.4156, 0, 0.828]], "relaxed_in": "r²SCAN+rVV10", "starting_structure": "a calculated one from the Alexandria database"}, "ground_state": {"method": "r²SCAN+rVV10", "program": "dft", "energy_above_hull_meV_per_atom": 32, "magnetic_order": "none"}, "notes_on_the_results": {"notes": ["In r²SCAN+rVV10 the crystal has no gap, so any laser would be in resonance.", "The lowest frequency is too near zero to tell whether the crystal would distort, since for such a vibration a real one under 20 cm⁻¹ can't be told from an imaginary one.", "Its harmonic spectrum, by frozen waves, leaves it unsettled whether any mode is imaginary. The lowest came out at 9i cm⁻¹ at q = (0, 1/3, 1/2).", "The remaining notes are on the crystal's structure and ground state.", "Spin–orbit coupling takes the ground state's density of states at the Fermi level from 0.03 to 0.06 per eV per atom."]}, "run_times": {"this_property": ["r²SCAN+rVV10 finite-difference Γ-point phonons with their ground state (8 atoms, 450 k-points): 6.4 min on 16 vCPUs (AMD EPYC)."]}}